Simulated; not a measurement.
{"formula": "Ba2Mg16Al", "space_group": "R3m", "property": "orbital make-up of the electronic states", "method": {"name": "r²SCAN, with Löwdin's projections of the states", "program": "our DFT code", "known_error": "In our tests on 61 crystals, our DFT code and VASP agreed within 0.05 eV on a centre and 1 point on a share nine times in ten, but another choice of orbitals often changes a share by 10 to 60% of itself, and typically moves a centre by 0.1 eV, or by 0.3 for an early metal's d and 0.7 for a metal's p."}, "notes": ["Our DFT code projects the states on free atoms' orbitals, made orthogonal by Löwdin's method, and our own script averages over energy, so counts and shares are approximate.", "A shell's centre is the mean energy of the middle 80% of its filled states, over all its element's atoms, and its marks are the means around their 10% and 90% points. Its count includes its share of the bonds, so a formally empty shell has one too.", "Energies are from the Fermi level, and states are counted down to −17 eV. A shell may have gaps between its marks, so its centre is a mean and needn't be a level. Weight in a distant band can pull a mark far out, and the centre too.", "Densities of states are of both spins, and are converged to about 5%, except beside narrow peaks and in dips. Those at the Fermi level are averaged over about 0.1 eV, so beside a steep edge they take in its tail.", "The empty d shell of Ba is projected on for the shares, and not for the counts.", "The d shell of Ba is wide enough to take in part of the neighbours' states, so its weight at the Fermi level can be too high.", "These states are calculated without spin–orbit coupling, which would split Ba 5p."], "caution": "Some of these results are doubtful; see the notes after them.", "structure": {"cell": {"a": 10.536, "c": 15.479}, "sites": [["Ba", "3a", 0, 0, 0], ["Ba", "3a", 0, 0, 0.3295], ["Mg", "3a", 0, 0, 0.5765], ["Mg", "9b", 0.1673, 0.8327, 0.1532], ["Mg", "9b", 0.1647, 0.8353, 0.8439], ["Mg", "9b", 0.1685, 0.8315, 0.4989], ["Mg", "18c", 0.0001, 0.2901, 0.6657], ["Al", "3a", 0, 0, 0.7652]], "relaxed_in": "r²SCAN", "starting_structure": "a calculated one from the Alexandria database"}, "values": {"filled_shells": {"Ba 5p": {"electrons_per_atom": 6.0, "centre_eV": -13.72, "lower_mark_eV": -13.8, "upper_mark_eV": -13.7}, "Al 3p": {"electrons_per_atom": 3.6, "centre_eV": -1.99, "lower_mark_eV": -4.8, "upper_mark_eV": -0.4}}, "states_at_the_fermi_level_per_eV_per_atom": 0.47, "mean_states_per_eV_per_atom_in_ranges_from_the_fermi_level": {"−1.5 to 0 eV": 0.5, "−0.3 to 0 eV": 0.54, "0 to 0.3 eV": 0.36, "0 to 1.5 eV": 0.41}, "shares_at_the_fermi_level_percent": {"Ba 5d": 26, "Al 3p": 6, "the rest": 67}, "states_at_the_fermi_level_per_eV_per_atom_of_its_element": {"Ba 5d": 1.16, "Al 3p": 0.57}}, "ground_state": {"method": "r²SCAN", "program": "our DFT code", "energy_above_hull_meV_per_atom": 14, "magnetic_order": "none"}, "notes_on_the_results": {"notes": ["Within 1.5 eV of the Fermi level the density of states, per eV and atom and averaged over about 0.1 eV, is highest (0.66) at +1.45 eV. Within 1.5 eV of the Fermi level it is lowest (0.28) at +0.45 eV.", "The rest of the states lies in shells that aren't named, such as most elements' outer s, or in no orbital, as between the atoms. At the Fermi level it is so large that the named shells are a poor description. Most metals' empty p shells aren't projected on, so their neighbours' counts and shares take in part of that weight."]}, "run_times": {"this_property": ["Our DFT code, r²SCAN single point with density of states, 2 runs (19 atoms, 5×5×5 k-mesh, 9×9×9 k-mesh for the density of states): 61 to 71 s each on 16 vCPUs (AMD EPYC).", "Of these, the runs added for the analysis of the shells (methods run: r²SCAN) used 19 vCPU-minutes.", "Of these, the runs added for the analysis of the Fermi level (methods run: r²SCAN) used 16 vCPU-minutes.", "A calculation may also rest on runs that weren't added for it."]}}